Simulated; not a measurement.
{"formula": "Tl2ThTeO6", "space_group": "Fm-3m", "property": "effective masses", "method": {"name": "r²SCAN without spin–orbit coupling or phonons, as the bare bands' conductivity masses, averaged over each edge's carriers at 300 K", "program": "The DFT code and BoltzTraP2 26.3.1", "known_error": "We have no test on the bands of thorium, whose masses depend strongly on the functional."}, "notes": ["The distance to the next band is the least at one k-point, among the states within 0.1 eV of the edge.", "In reality an actinide's 5f bands are much changed by spin–orbit coupling and by correlation, which are left out, so the figures for any edge that is made of them are only a rough guide.", "The remaining notes are on the crystal's structure and ground state.", "The gap in r²SCAN is typically 20 to 30% too narrow, by our tests."], "structure": {"cell": {"a": 8.509}, "sites": [["Tl", "8c", 0.25, 0.25, 0.25], ["Th", "4a", 0, 0, 0], ["Te", "4b", 0.5, 0.5, 0.5], ["O", "24e", 0.2719, 0, 0]], "relaxed_in": "r²SCAN", "starting_structure": "a calculated one from the Alexandria database"}, "values": {"electron_mass_mₑ": 0.47, "electron_density_of_states_mass_mₑ": 0.94, "effective_density_of_conduction_states_at_300_K_per_cm3": 2.3e+19, "conduction_bottom_at": "X", "distance_to_the_next_conduction_band_eV": 1.21, "hole_mass_mₑ": 0.66, "hole_density_of_states_mass_mₑ": 1.9, "effective_density_of_valence_states_at_300_K_per_cm3": 6.5e+19, "valence_top_at": "X", "distance_to_the_next_valence_band_eV": 0.44}, "ground_state": {"method": "r²SCAN", "program": "dft", "energy_above_hull_meV_per_atom": 31, "magnetic_order": "none"}, "run_times": {"this_property": ["r²SCAN single point with band energies, 4 runs (10 atoms, 4×4×4 k-mesh): from 6 s (bands at 20 k-points) to 15 s (bands at 77 k-points) on 4 vCPUs (Intel Xeon), summing to 47 s.", "r²SCAN single point with band energies, 2 runs (10 atoms, 4×4×4 k-mesh, bands at 320 k-points): 10 s each on 16 vCPUs (Intel Xeon).", "BoltzTraP2, band interpolation and Boltzmann transport (10 atoms, 3 bands, 291 irreducible k-points): 10 s on 4 vCPUs (AMD EPYC).", "Together these used 9.1 vCPU-minutes."]}}